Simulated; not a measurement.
{"formula": "Pb3(B3O7)(NO3)", "space_group": "Pnma", "property": "relaxed structure and ground state", "method": {"name": "revPBE", "program": "dft", "in_general": "The crystal is relaxed with density functional theory in a plane-wave PAW code, using revPBE, a GGA functional, with spin. DFT starts from a learned potential's guess (PET-MAD or PET-OMat) where that lies near the starting structure, and from the starting structure too where the guess goes far. A few collinear magnetic orders are tried wherever a moment survives, and the relaxation keeps the starting symmetry unless such an order lowers it. All this is at 0 K, for perfectly ordered crystals, without zero-point energy, spin–orbit coupling, a Hubbard U or long-range dispersion forces.", "caveats": ["Spin–orbit coupling, which is left out, may narrow this gap. In our tests on 186 insulators with lead, pooled over methods from PBE and r²SCAN to hybrids and G₀W₀, it took 0.3 eV off the gap in the median, and up to 1.4."]}, "structure": {"cell": {"a": 10.903, "b": 8.336, "c": 11.57}, "sites": [["Pb", "4c", 0.227, 0.25, 0.0512], ["Pb", "8d", 0.0755, 0.5284, 0.765], ["B", "4c", 0.1627, 0.25, 0.3144], ["B", "8d", 0.1352, 0.1029, 0.5025], ["N", "4c", 0.4064, 0.25, 0.5951], ["O", "4c", 0.0564, 0.25, 0.2321], ["O", "4c", 0.1169, 0.25, 0.5604], ["O", "4c", 0.2793, 0.25, 0.2445], ["O", "4c", 0.4044, 0.25, 0.7052], ["O", "8d", 0.0902, 0.618, 0.0407], ["O", "8d", 0.131, 0.5365, 0.5664], ["O", "8d", 0.1591, 0.1008, 0.3854]], "relaxed_in": "revPBE", "starting_structure": "a measured one from the Crystallography Open Database", "before_relaxation": {"space_group": "Pnma", "cell": {"a": 10.348, "b": 7.891, "c": 11.212}, "sites": [["Pb", "4c", 0.2237, 0.25, 0.0362], ["Pb", "8d", 0.0867, 0.5191, 0.7647], ["B", "4c", 0.1539, 0.25, 0.3043], ["B", "8d", 0.1232, 0.0974, 0.4963], ["N", "4c", 0.3838, 0.25, 0.5942], ["O", "4c", 0.0437, 0.25, 0.2223], ["O", "4c", 0.1002, 0.25, 0.5538], ["O", "4c", 0.2734, 0.25, 0.2332], ["O", "4c", 0.3616, 0.25, 0.7012], ["O", "8d", 0.1024, 0.6151, 0.0377], ["O", "8d", 0.1209, 0.5484, 0.561], ["O", "8d", 0.1527, 0.0952, 0.3767]]}}, "values": {"volume_Å3_per_atom": 15.46, "density_g_per_cm3": 5.23, "formation_energy_eV_per_atom": -1.494, "band_gap_eV": 3.21, "least_direct_gap_eV": 3.23, "magnetic_order": "none"}, "measured": ["Measured at an unlisted temperature: a = 10.348 Å, b = 7.891 Å and c = 11.212 Å (Song et al., Inorganic Chemistry, 2013; COD 4335616). The relaxed volume is 14.9% larger. In the measured cell, the relaxed fractional coordinates put the farthest atom 0.45 Å from its measured place."], "notes_on_the_results": {"notes": ["Relaxed Pb₃(B₃O₇)(NO₃): space group Pnma, 68 atoms in the primitive cell, 15.46 Å³ per atom, 5.23 g/cm³", "Neighbours: Pb1 has 4 O (1 at 2.31, 2 at 2.37 and 1 at 2.80 Å) [PbO₄, all to one side, with angles of 56, 76, 98 and 112°]. Pb2 has 4 O (3 at 2.34 to 2.44 and 1 at 3.00 Å) [distorted PbO₃ trigonal pyramid; 2 more O at 3.13 to 3.15 Å]. B1 has 4 O (2 at 1.49, 1 at 1.50 and 1 at 1.51 Å). B2 has 3 O (2 at 1.38 and 1 at 1.41 Å). N has 3 O at 1.27 Å. O1 has 1 B at 1.50 Å and 3 Pb (2 at 2.34 and 1 at 2.80 Å). O2 and O7 have 2 B at 1.38 to 1.49 Å (121 to 122° apart). O3 has 1 B at 1.51 Å and 3 Pb (1 at 2.31 and 2 at 2.44 Å). O4 has 1 N at 1.27 Å and 2 Pb at 3.00 Å. O5 has 1 N at 1.27 Å. O6 has 1 B at 1.38 Å and 2 Pb at 2.37 and 2.38 Å. The shortest Pb–B distance is 3.12 Å and Pb–Pb 3.69 Å.", "DFT ends in this structure from a learned potential's guess, which lay near the starting structure.", "Formation energy: −1.494 eV per atom, from fcc Pb (space group Fm-3m), α-rhombohedral B (space group R-3m), N₂ molecules and O₂ molecules.", "Magnetism: no moments survive from a start with parallel spins.", "Band gap (revPBE): 3.21 eV, indirect, from Γ to the zone-boundary point k = (0.5, 0, 0.5). The least direct gap is 3.23 eV, at Γ. Spin–orbit coupling, which is left out, may narrow this gap. In our tests on 186 insulators with lead, pooled over methods from PBE and r²SCAN to hybrids and G₀W₀, it took 0.3 eV off the gap in the median, and up to 1.4. Here k is in the reciprocal axes of the conventional cell."]}, "run_times": {"this_calculation": ["The learned potential PET-MAD, first guess at the structure, which DFT may not use (68 atoms): 22 s on 4 vCPUs (Intel Xeon).", "revPBE single point (68 atoms, 12 k-points, spin-polarised): 16 s on 16 vCPUs (AMD EPYC).", "revPBE relaxation, 2 runs (68 atoms): 28 s (54 k-points, 2 steps) and 36 s (12 k-points, 13 steps) on 16 vCPUs.", "revPBE single point with band energies, 2 runs (68 atoms, 12 k-points): 29 s (bands at 47 k-points) and 30 s (bands at 19 k-points) on 16 vCPUs.", "Together these used 39 vCPU-minutes."]}}